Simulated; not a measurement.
{"formula": "Mg2FeIrGe2", "space_group": "Ibam", "property": "magnetic ground state among collinear orders", "method": {"name": "r²SCAN", "program": "dft", "known_error": "On metals of V to Ni other than oxides and halides in our tests, it told rightly whether a magnet has a net moment or is an antiferromagnet in 82 of 96, made strong magnets' net moments 14% too large on average, and gave moments to 13 of 22 that have no magnetic order. Its competing phases and elements may have used any of our builds. Put on one zero, their energies agreed within 0.13 meV per atom in nine of ten, but about one magnetic run in fifty ended in another state."}, "notes": ["The moments are spins alone, and a site's is that within a sphere whose radius is about 0.4 of its atom's shortest bond.", "The values with spin–orbit coupling rest on a further run, with no atom moved and the spins started along c. All the others leave it out.", "r²SCAN puts the magnetic metals Cr, Fe and Co too low in energy beside many of their compounds, so one that has been made can seem unstable, most of all where that element is among its competing phases.", "Plain r²SCAN's moments in the antiferromagnetic metals that we tested were about right where the measured ones are large, but 1 to 2 μB too high where those are about 2 μB or less. Plain r²SCAN also gives moments, small or large, to many metals that have no magnetic order."], "caution": "Some of these results are doubtful; see the notes after them.", "structure": {"cell": {"a": 5.532, "b": 12.602, "c": 5.73}, "sites": [["Mg", "8j", 0.2382, 0.3383, 0], ["Fe", "4a", 0, 0, 0.25], ["Ir", "4b", 0.5, 0, 0.25], ["Ge", "8j", 0.2371, 0.1212, 0]], "relaxed_in": "r²SCAN", "starting_structure": "a calculated one from the Alexandria database"}, "values": {"magnetic_order": "antiferromagnetic", "kind_of_order_is_decided_in_this_method": true, "net_moment_μB_per_formula_unit": 0.0, "site_moments_μB": {"Fe": [2.62, -2.62]}, "with_spin_orbit": {"sizes_of_spin_moments_μB": {"Fe": 2.61}}, "without_it_on_the_same_k_points": {"sizes_of_spin_moments_μB": {"Fe": 2.62}}, "list_of_orders": [{"order": "the ground state's order (spins opposed in all of the Fe–Fe pairs at 2.85 Å, all at 5.50 Å and half at 6.95 Å)", "energy_meV_per_magnetic_atom": -50}, {"order": "spins opposed in half of the Fe–Fe pairs at 2.85 Å, all at 5.50 Å and half at 6.95 Å", "energy_meV_per_magnetic_atom": -12.9}, {"order": "parallel spins", "energy_meV_per_magnetic_atom": 0}, {"order": "spins opposed in none of the Fe–Fe pairs at 2.85 Å, all at 5.50 Å and half at 6.95 Å", "energy_meV_per_magnetic_atom": 3.3}]}, "ground_state": {"method": "r²SCAN", "program": "dft", "energy_above_hull_meV_per_atom": 76}, "notes_on_the_results": {"notes": ["By their coarse meshes of k-points, the list's energies can be several meV off.", "Spins are opposed in all of the Fe–Fe pairs at 2.87 Å.", "This is the lowest state found from nine collinear starts. The list's distances and energies, per Fe, are from rougher runs with fewer k-points, on the structure relaxed from parallel spins. With the two compared states relaxed and with the full k-points, this state lies 66 meV per Fe below parallel spins. The list leaves out further states, from +9.0 up."]}}